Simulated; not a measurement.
{"formula": "Na3LaNp2Te6", "space_group": "C2/m", "property": "refractive index and optical absorption", "method": {"name": "r²SCAN+rVV10 by independent particles, moved to HSE06's gap, without excitons, local fields, phonons or spin–orbit coupling", "program": "dft", "known_error": "We have no test on magnets, and in our tests on 54 other crystals with direct gaps over 1.2 eV, it missed the refractive index measured below the gap by 3% on average."}, "notes": ["Spin–orbit coupling, which is left out, splits a partly filled f shell, and may change the gap and this spectrum markedly.", "The onsets share the error of HSE06's gap. We have no test on such magnets, and in our tests on four magnetic dioxides of actinides HSE06 missed the measured gap by 0.3 eV on average.", "Coordinates of k are in the reciprocal axes of the conventional cell.", "The remaining notes are on the crystal's structure and ground state.", "A partly filled 5f shell has several states in r²SCAN, and a calculation can end in one that is up to 0.1 eV per atom above the lowest, with another gap and another ranking of the magnetic orders.", "The ground state's moments on neptunium are the spins alone, without the orbital moments that spin–orbit coupling brings. The real moments on neptunium, and their order, may be quite different, or they may vanish.", "Spin–orbit coupling, which is left out, splits the 5f bands of neptunium, and may change the band gap markedly.", "With moments on an open 5f shell, the gap in r²SCAN+rVV10 was typically one to two thirds of HSE06's in our tests, both without spin–orbit coupling, which may narrow them.", "r²SCAN+rVV10 can choose the wrong magnetic order, or give one to a crystal that really has none."], "caution": "The crystal's structure or ground state is in some doubt; see the notes after the results.", "values": {"refractive_index_at_long_wavelengths": 2.61, "electronic_permittivity": 6.79, "refractive_index_at_589_nm": 3.13, "refractive_index_at_589_nm_by_polarisation": {"nearly perpendicular to the ab plane": 2.7, "at 3° from a": 3.16, "along b": 3.48}, "birefringence_at_long_wavelengths": 0.286, "birefringence_at_589_nm": 0.783, "abbe_number": null, "onset_of_direct_absorption_at_1_per_μm_eV": 1.92, "onset_above_band_gap_eV": 0.62, "onset_of_direct_absorption_at_10_per_μm_eV": 2.19, "direct_absorption_at_589_nm_per_μm": 6.6, "efficiency_of_an_ideal_solar_cell_0.5_μm_thick_by_direct_absorption_percent": 15.0}, "structure": {"cell": {"a": 7.873, "b": 13.666, "c": 7.857, "beta": 109.6}, "sites": [["Na", "2a", 0, 0, 0], ["Na", "4g", 0, 0.3347, 0], ["La", "2d", 0, 0.5, 0.5], ["Np", "4h", 0, 0.1668, 0.5], ["Te", "4i", 0.2421, 0, 0.7431], ["Te", "8j", 0.2498, 0.169, 0.257]], "relaxed_in": "r²SCAN+rVV10", "starting_structure": "a calculated one from the Alexandria database"}, "ground_state": {"method": "r²SCAN+rVV10", "program": "dft", "energy_above_hull_meV_per_atom": 0, "magnetic_order": "ferromagnetic", "kind_of_order_is_decided_in_this_method": false}, "notes_on_the_results": {"notes": ["Every transition is moved up by 0.78 eV, which makes the least direct gap 1.89 eV, as in HSE06. The band gap in HSE06 is 1.30 eV, and without phonons nothing is absorbed between the two.", "The transition across r²SCAN+rVV10's least direct gap, at the zone-boundary point k = (0, 1, 0), is allowed: its Kane energy 2|p|²/m is 1.03 eV, as a mean over polarisations. That is summed over the 2 transitions within about 0.03 eV of the lowest.", "Some polarisation reaches 1 per μm at 1.89 eV, and at 2.16 eV all of them do, a spread of 0.26 eV. The first polarisation lies along b and the last at 7° from c, 90° apart.", "Up to 9 eV, the mean ε₂, smoothed by 0.1 eV, has peaks of 3.3 at 2.4 eV, 7.9 at 3.8 eV and 10 at 6.2 eV.", "Light of 589 nm lies above the direct gap, so the index there is the real part of a complex one, which we haven't tested and which can change fast with the wavelength. The mean index doesn't rise from 656 nm to 486, where it is 3.04 and 2.78, so it has no Abbe number.", "Sunlight (AM1.5G) offers 35.7 mA/cm² above the band gap of 1.30 eV, of which a film 500 nm thick on a mirror, with no reflection at its front, absorbs 16.5 by direct transitions. With only the radiative loss of a perfect absorber with that gap, a film's efficiency would be 15.0%. With so indirect a gap a real film also absorbs with a phonon's help, as silicon does, and could be far more efficient.", "In a magnet one shift for all transitions is crude, and those within an ion's own shell, which colour many such crystals, are missing. With Np, spin–orbit coupling could lower the edge by anything from almost nothing to about 1.2 eV, and no value from this spectrum is corrected for that. If p, d or f levels of Np and Te form a band edge, spin–orbit coupling mixes them, which can shrink the spread between polarisations. r²SCAN+rVV10 misplaces the f levels of La and Np, so the transitions from or to them are unreliable.", "The remaining notes are on the crystal's structure and ground state.", "The magnetic order is undecided, since the lowest states are too close to rank with confidence.", "The gap depends on the order: in r²SCAN+rVV10 and on the same k-points, another state, with opposed spins and no net moment, has a gap that is 0.25 eV wider.", "The magnetic order is in doubt, since the runs that ranked the orders may have filled the orbitals differently."]}, "run_times": {"this_property": ["HSE06 single point with band energies, 2 runs (12 atoms, 3×3×3 k-mesh, bands at 6 k-points, spin-polarised): 12 to 39 min each on 16 vCPUs (Intel Xeon).", "PBEsol+U single point, 2 runs (12 atoms, 8 k-points, spin-polarised): 14 s to 3.0 min each on 4 vCPUs (Intel Xeon).", "PBEsol+U search for the lowest filling of the orbitals (12 atoms, 8 k-points, spin-polarised, light settings): 3.0 min on 4 vCPUs (Intel Xeon).", "r²SCAN+rVV10 single point with independent-particle optics (12 atoms, 144 k-points, 105 empty bands, k·p interpolation between the k-points, spin-polarised): 22 min on 32 vCPUs (Intel Xeon).", "r²SCAN+rVV10 single point with independent-particle optics (12 atoms, 144 k-points, 1 k-point for the optics, 57 empty bands, spin-polarised): 21 min on 16 vCPUs (Intel Xeon).", "Together these used 32 vCPU-hours."]}}